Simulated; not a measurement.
{"material": "amorphous SiO₂/largely crystalline HfO₂ with an oxide layer of 75% Mo and 25% Ba", "family": "dipole layers between amorphous silica and largely crystalline hafnia", "design": {"dopant": "Mo", "codopant": "Ba", "share": 25}, "added_cations_1e14_per_cm2": {"Ba": 1.81, "Mo": 5.44}, "method": "Learned potentials made this structure. NEP89 quenched the two films, and PET-MAD relaxed them, and then, with every mass set to 25 u, melted the middle of the stack at 5000 K, held it at 3200 K for 4.5 ps, cooled it to 1400 K in 9 ps and then to 100 K, and relaxed it. r²SCAN at 500 eV (PAW, Γ point, dipole correction) then relaxed it for up to 12 steps, towards 0.12 eV/Å. Atoms tagged 0 stayed where the potentials put them, and those tagged 2 moved as one body. The undoped stacks' and crystalline oxides' values were calculated beforehand in the DFT code, with the same PAW files. A threshold shift is the vacuum step of a blank, which is the same stack with a layer of HfO₂, less this stack's.", "check_against_measurements": "This method missed its check: for six elements, differences between mean shifts were 0.32 V off, where 0.25 was allowed and predicting no change gives 0.44. That supports a large change's direction, and not its size. The other quantities are unchecked. No measured shift was compared for Ba. No measured shift was compared for Mo.", "limits": "There is no silicon channel, gate metal or fixed charge, and the layer was put at the interface by hand. The potentials have no explicit long-range electrostatics. PET-MAD's energies favour large dipoles more than r²SCAN's do, so it probably exaggerates differences between layers. The slab's free faces can set its gap. The melt's height is fixed by an assumed volume for each oxide, which the added thickness mostly repeats.", "note": "This is one small glass. Its step scatters from glass to glass by 0.6 to 1.2 V, depending on the layer, so only the mean of many is a prediction. A state's shares are as the DFT code divides it among the atoms, and another division would give other shares.", "zero_of_the_shifts": "The blank only adds HfO₂ to HfO₂, which should shift nothing, yet its vacuum step lies 0.26 ± 0.05 V from that of the stack with no layer, for an unknown cause. So the zero of these shifts is unsure by about that much, and those from the blank were mostly more negative than the measured ones.", "threshold_shift_of_all_cells_V": {"mean": -0.727, "standard_error": 0.089, "cells": 125, "mean_from_the_stack_with_no_layer": -0.458}, "r2SCAN": {"vacuum_step_hafnia_less_silica_eV": -1.976, "slab_gap_eV": 2.585, "highest_filled_state_shares": {"Si": 0.04, "O": 0.94, "Hf": 0.0, "Mo": 0.0, "Ba": 0.02}, "lowest_empty_state_shares": {"Si": 0.0, "O": 0.38, "Hf": 0.04, "Mo": 0.58, "Ba": 0.0}, "threshold_shift_V": 0.581, "largest_force_left_eV_per_angstrom": 0.075, "dopants": {"Ba": {"effective_coordination_number": 4.67, "oxygen_bond_angstrom": 2.671, "share_of_its_oxygens_on_Si": 0.27, "share_of_its_oxygens_on_Hf": 0.45}, "Mo": {"effective_coordination_number": 4.26, "oxygen_bond_angstrom": 1.808, "share_of_its_oxygens_on_Si": 0.18, "share_of_its_oxygens_on_Hf": 0.54}}, "Si_O_Si_bridges": 44, "oxygens_on_one_Si": 8, "O_O_bonds": 0}, "structure_from_the_learned_potentials": {"cell_angstrom": [10.5, 10.5, 30.0], "elements": "Si O O Si O O O O O O O O O O Si O O O O Si O Si O Si O O O Si O O Si O Si Si O O O O O Si O O Si Si Si Si Si O O O O O O Si Si O O O Si Si Si Si O O O O O O Si Si O O O O Hf O O Hf Hf O O Hf O O O O O Hf Hf O O Hf Hf O O Hf O O O O O Hf O O O Hf Hf Hf O O Hf O O O Hf O O O O O O O O Hf O Hf Hf Hf Hf O O O O O O O O Hf Hf Hf Hf O O O O O O Mo O O O O O Mo O O Mo O O O O Ba O O O O Ba O Mo Mo O Mo", "tags": "1001111100110100100000001010110110011001000101000001100100111100111110012212212222211111122211212111212122211212122211221122112121112212122211111111111111111111111111111111", "positions_angstrom": [[4.789, 4.915, 9.462], [6.033, 1.217, 6.091], [3.886, 8.082, 8.407], [0.746, 6.082, 12.578], [3.076, 1.625, 9.955], [3.336, 7.423, 11.898], [10.187, 0.682, 9.46], [7.904, 4.087, 11.485], [4.447, 2.524, 7.818], [1.002, 2.716, 5.055], [9.381, 2.082, 11.589], [7.006, 1.697, 10.243], [8.086, 0.843, 7.777], [1.661, 7.725, 9.633], [3.244, 1.565, 8.348], [6.092, 9.52, 7.624], [3.137, 4.538, 9.482], [9.304, 9.105, 7.826], [6.905, 5.936, 5.82], [1.547, 9.244, 5.658], [5.449, 5.414, 8.07], [9.769, 4.477, 8.287], [0.288, 3.91, 7.187], [2.596, 6.413, 5.781], [6.293, 0.263, 12.292], [10.462, 9.365, 5.379], [7.998, 9.882, 10.101], [6.982, 0.121, 6.794], [5.745, 2.632, 13.507], [5.862, 3.8, 9.892], [2.14, 1.703, 5.669], [0.335, 5.262, 9.254], [4.702, 6.554, 11.96], [4.805, 9.402, 8.594], [7.857, 9.764, 5.725], [8.658, 3.506, 9.071], [2.594, 9.645, 10.994], [8.753, 5.523, 7.597], [1.642, 5.239, 5.183], [2.727, 0.723, 11.271], [5.622, 3.816, 5.919], [9.032, 7.354, 5.762], [8.516, 5.862, 6.033], [6.676, 0.176, 10.695], [4.952, 2.414, 6.267], [0.14, 1.71, 10.653], [9.152, 8.893, 6.191], [4.192, 6.049, 5.762], [2.104, 0.169, 5.117], [2.278, 7.878, 5.076], [9.487, 4.816, 5.172], [0.903, 3.004, 10.019], [0.821, 7.641, 12.08], [5.515, 5.344, 6.434], [2.284, 7.912, 8.159], [5.4, 9.838, 10.062], [2.138, 6.531, 7.336], [2.01, 1.713, 7.305], [8.917, 10.372, 8.828], [2.097, 8.126, 11.153], [1.561, 4.5, 10.025], [7.393, 3.288, 10.167], [3.814, 0.082, 8.185], [1.738, 9.137, 7.262], [1.549, 5.157, 11.506], [7.587, 1.22, 16.0], [5.005, 6.173, 10.435], [3.766, 1.054, 12.448], [5.21, 1.118, 13.195], [0.465, 4.179, 5.597], [3.65, 2.209, 5.32], [5.866, 7.137, 12.814], [7.315, 10.1, 24.879], [2.067, 3.089, 24.896], [7.811, 8.342, 20.888], [2.067, 10.093, 24.884], [4.51, 6.586, 24.945], [2.437, 8.456, 20.894], [5.939, 3.089, 23.405], [9.754, 3.093, 24.942], [7.314, 3.096, 24.872], [0.694, 10.094, 23.413], [9.756, 6.596, 24.936], [9.299, 10.027, 17.547], [8.681, 6.038, 17.081], [8.845, 3.129, 21.17], [1.455, 8.933, 19.135], [5.047, 2.874, 19.169], [7.568, 4.728, 20.823], [2.067, 6.596, 24.895], [4.51, 3.084, 24.94], [0.696, 3.095, 23.422], [5.163, 10.107, 19.614], [7.783, 8.88, 15.452], [10.08, 4.844, 23.127], [7.654, 1.419, 20.866], [2.103, 8.341, 22.933], [4.346, 4.854, 19.489], [6.278, 10.187, 21.315], [9.119, 4.844, 19.37], [7.351, 8.343, 22.928], [10.3, 3.071, 19.675], [10.078, 8.345, 23.121], [3.61, 10.087, 21.075], [2.106, 4.846, 22.94], [8.609, 8.344, 24.51], [3.359, 1.336, 24.518], [10.172, 10.214, 19.532], [5.959, 6.349, 18.014], [7.353, 4.851, 22.924], [2.407, 1.282, 20.729], [4.51, 10.086, 24.943], [1.055, 2.995, 21.294], [9.756, 10.094, 24.936], [8.606, 1.344, 24.507], [7.35, 1.344, 22.921], [0.972, 10.119, 21.259], [9.083, 1.439, 19.381], [10.078, 1.347, 23.123], [4.823, 1.337, 23.121], [8.78, 10.133, 21.046], [6.228, 3.104, 21.235], [4.828, 4.84, 23.13], [3.359, 8.336, 24.518], [6.898, 4.003, 18.883], [2.606, 4.769, 20.806], [8.606, 4.844, 24.51], [10.255, 6.497, 19.636], [5.941, 10.09, 23.41], [6.194, 8.27, 19.725], [3.418, 6.678, 20.852], [0.919, 6.815, 21.217], [2.103, 1.349, 22.933], [4.827, 8.338, 23.127], [8.668, 6.514, 21.103], [7.316, 6.595, 24.889], [5.013, 0.695, 14.785], [0.697, 6.594, 23.418], [5.945, 6.59, 23.415], [3.362, 4.837, 24.523], [6.078, 2.414, 15.476], [1.619, 5.902, 13.982], [4.914, 2.642, 17.108], [6.047, 6.21, 20.987], [3.397, 6.481, 17.819], [1.215, 1.083, 11.684], [4.228, 5.842, 15.304], [3.233, 4.994, 14.231], [7.024, 4.161, 16.124], [2.462, 8.871, 16.383], [1.069, 1.387, 19.188], [1.167, 4.782, 19.45], [3.549, 2.956, 20.728], [7.728, 10.059, 16.702], [4.157, 5.081, 12.672], [6.335, 1.296, 19.345], [9.327, 3.592, 12.789], [0.436, 3.302, 13.313], [3.86, 8.424, 19.069], [8.354, 3.277, 14.162], [9.714, 5.585, 12.836], [2.857, 1.14, 16.427], [6.262, 9.796, 17.662], [9.328, 8.291, 19.458], [9.544, 3.337, 17.433], [3.086, 3.382, 14.862], [7.482, 6.433, 14.382], [0.714, 6.949, 17.743], [2.26, 7.83, 17.749], [8.173, 4.445, 17.489], [3.79, 1.094, 19.032], [4.978, 6.692, 19.343]]}, "structure_after_r2SCAN": {"cell_angstrom": [10.5, 10.5, 30.0], "elements": "Si O O Si O O O O O O O O O O Si O O O O Si O Si O Si O O O Si O O Si O Si Si O O O O O Si O O Si Si Si Si Si O O O O O O Si Si O O O Si Si Si Si O O O O O O Si Si O O O O Hf O O Hf Hf O O Hf O O O O O Hf Hf O O Hf Hf O O Hf O O O O O Hf O O O Hf Hf Hf O O Hf O O O Hf O O O O O O O O Hf O Hf Hf Hf Hf O O O O O O O O Hf Hf Hf Hf O O O O O O Mo O O O O O Mo O O Mo O O O O Ba O O O O Ba O Mo Mo O Mo", "tags": "1001111100110100100000001010110110011001000101000001100100111100111110012212212222211111122211212111212122211212122211221122112121112212122211111111111111111111111111111111", "positions_angstrom": [[4.792, 4.934, 9.46], [6.033, 1.217, 6.091], [3.886, 8.082, 8.407], [0.724, 6.062, 12.57], [3.11, 1.613, 9.967], [3.312, 7.391, 11.886], [10.25, 0.658, 9.414], [7.926, 4.078, 11.433], [4.447, 2.524, 7.818], [1.002, 2.716, 5.055], [9.407, 2.073, 11.478], [6.991, 1.698, 10.183], [8.086, 0.843, 7.777], [1.652, 7.724, 9.631], [3.244, 1.565, 8.348], [6.092, 9.52, 7.624], [3.142, 4.563, 9.48], [9.304, 9.105, 7.826], [6.905, 5.936, 5.82], [1.547, 9.244, 5.658], [5.449, 5.414, 8.07], [9.769, 4.477, 8.287], [0.288, 3.91, 7.187], [2.596, 6.413, 5.781], [6.387, 0.253, 12.24], [10.462, 9.365, 5.379], [8.042, 9.895, 10.085], [6.982, 0.121, 6.794], [5.79, 2.672, 13.346], [5.855, 3.81, 9.896], [2.14, 1.703, 5.669], [0.321, 5.261, 9.263], [4.677, 6.524, 11.949], [4.805, 9.402, 8.594], [7.857, 9.764, 5.725], [8.653, 3.49, 9.037], [2.586, 9.632, 11.013], [8.753, 5.523, 7.597], [1.642, 5.239, 5.183], [2.766, 0.707, 11.28], [5.622, 3.816, 5.919], [9.032, 7.354, 5.762], [8.516, 5.862, 6.033], [6.709, 0.172, 10.643], [4.952, 2.414, 6.267], [0.204, 1.694, 10.594], [9.152, 8.893, 6.191], [4.192, 6.049, 5.762], [2.104, 0.169, 5.117], [2.278, 7.878, 5.076], [9.487, 4.816, 5.172], [0.946, 2.996, 9.966], [0.804, 7.624, 12.078], [5.515, 5.344, 6.434], [2.284, 7.912, 8.159], [5.419, 9.83, 10.056], [2.138, 6.531, 7.336], [2.01, 1.713, 7.305], [8.947, 10.378, 8.805], [2.084, 8.112, 11.153], [1.568, 4.508, 10.004], [7.384, 3.284, 10.115], [3.814, 0.082, 8.185], [1.738, 9.137, 7.262], [1.523, 5.141, 11.492], [7.98, 1.235, 15.882], [5.022, 6.202, 10.418], [3.826, 0.992, 12.462], [5.315, 1.126, 13.123], [0.465, 4.179, 5.597], [3.65, 2.209, 5.32], [5.812, 7.101, 12.842], [7.9, 10.088, 24.561], [2.652, 3.077, 24.578], [8.397, 8.344, 20.578], [2.652, 10.081, 24.566], [5.096, 6.574, 24.628], [3.008, 8.466, 20.575], [6.524, 3.077, 23.087], [10.34, 3.08, 24.624], [7.9, 3.084, 24.555], [1.279, 10.082, 23.095], [10.341, 6.584, 24.618], [10.0, 10.082, 17.187], [9.162, 6.107, 16.85], [9.419, 3.122, 20.856], [2.034, 8.967, 18.785], [5.59, 2.877, 18.877], [8.13, 4.725, 20.517], [2.652, 6.584, 24.577], [5.096, 3.072, 24.622], [1.282, 3.083, 23.104], [5.744, 10.103, 19.313], [8.364, 8.996, 15.129], [10.665, 4.831, 22.809], [8.22, 1.416, 20.542], [2.688, 8.329, 22.615], [4.919, 4.847, 19.234], [6.872, 10.197, 20.995], [9.675, 4.835, 19.058], [7.936, 8.331, 22.61], [10.851, 3.071, 19.36], [10.663, 8.333, 22.803], [4.189, 10.074, 20.787], [2.691, 4.834, 22.622], [9.194, 8.332, 24.192], [3.944, 1.324, 24.2], [10.737, 10.217, 19.207], [6.462, 6.422, 17.695], [7.938, 4.839, 22.606], [2.977, 1.276, 20.421], [5.095, 10.074, 24.625], [1.612, 2.986, 20.976], [10.341, 10.082, 24.618], [9.191, 1.332, 24.189], [7.935, 1.332, 22.603], [1.548, 10.107, 20.939], [9.639, 1.435, 19.052], [10.664, 1.335, 22.805], [5.408, 1.325, 22.803], [9.364, 10.133, 20.734], [6.807, 3.082, 20.936], [5.414, 4.828, 22.812], [3.944, 8.324, 24.2], [7.43, 4.029, 18.603], [3.163, 4.78, 20.485], [9.192, 4.831, 24.192], [10.804, 6.485, 19.293], [6.526, 10.078, 23.092], [6.68, 8.216, 19.559], [3.992, 6.694, 20.578], [1.484, 6.809, 20.871], [2.688, 1.336, 22.615], [5.412, 8.325, 22.81], [9.24, 6.519, 20.782], [7.901, 6.583, 24.571], [5.352, 0.716, 14.714], [1.282, 6.582, 23.1], [6.53, 6.578, 23.097], [3.947, 4.825, 24.205], [6.524, 2.475, 15.208], [1.592, 5.858, 13.964], [5.389, 2.727, 16.852], [6.608, 6.147, 20.7], [3.897, 6.419, 17.696], [1.251, 1.1, 11.677], [4.187, 5.695, 15.223], [3.19, 4.885, 14.127], [7.442, 4.267, 15.889], [3.114, 8.767, 16.045], [1.641, 1.393, 18.868], [1.722, 4.765, 19.126], [4.096, 2.957, 20.434], [8.361, 10.088, 16.458], [4.124, 5.032, 12.574], [6.891, 1.303, 19.021], [9.33, 3.54, 12.695], [0.447, 3.289, 13.192], [4.427, 8.439, 18.746], [8.367, 3.014, 14.026], [9.692, 5.547, 12.819], [3.237, 1.117, 16.27], [7.014, 9.655, 17.524], [9.881, 8.298, 19.121], [10.007, 3.374, 17.066], [3.03, 3.263, 14.709], [7.564, 6.626, 14.353], [1.262, 6.958, 17.426], [2.822, 7.816, 17.45], [8.662, 4.494, 17.195], [4.353, 1.074, 18.757], [5.512, 6.689, 19.067]]}, "run_times": ["melt and quench of 2 cells with the learned potential PET-MAD, 64 runs (172 atoms): 2,215 to 5,011 s each on 4 vCPUs (AMD EPYC, Intel Xeon).", "r²SCAN relaxation, 128 runs (172 atoms): 112 to 2,247 s each on 16 vCPUs (AMD EPYC, Intel Xeon).", "HSE06 single point, 4 runs (172 atoms): 556 to 752 s each on 16 vCPUs (AMD EPYC, Intel Xeon)."]}